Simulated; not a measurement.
{"formula": "La5Ge3", "space_group": "P6_3/mcm", "property": "magnetic ordering temperature, exchange couplings and magnons", "method": {"name": "r²SCAN linear response, with a classical Monte Carlo", "program": "The DFT code and UppASD 6.0.2"}, "notes": ["The spins are turned slightly, with all the electrons free to relax, and the energy is mapped on E = −Σ J e·e over pairs of unit vectors, so a positive J favours parallel spins.", "The response is on a k-mesh of 288 points, with 172 empty bands and a smearing of 0.1 eV.", "The Curie–Weiss temperature is much rougher than an ordering temperature, and can have the wrong sign where couplings compete.", "A coupling's neighbours are the number of such pairs that an atom of its first site has, on average.", "An element's sites are numbered as they come in the structure.", "The remaining notes are on the crystal's structure and ground state.", "r²SCAN can give a metal moments that are too large, or that the real one lacks, and can choose the wrong order."], "caution": "Some of these results are doubtful; see the notes after them.", "structure": {"cell": {"a": 9.112, "c": 6.821}, "sites": [["La", "4d", "1/3", "2/3", 0], ["La", "6g", 0.2618, 0, 0.25], ["Ge", "6g", 0.616, 0, 0.25]], "relaxed_in": "r²SCAN", "starting_structure": "a calculated one from the Materials Project"}, "values": {"curie_temperature_K": 201, "mean_field_temperature_K": 334, "curie_weiss_temperature_K": 310, "model_keeps_the_order": true, "magnon_bandwidth_meV": 801, "mean_spins_with_what_they_induce_μB": {"La1": 0.37, "La2": 0.62}, "chief_couplings": [{"pair": "La1–La1", "distance_Å": 3.41, "neighbours": 2, "J_meV": 16.8}, {"pair": "La1–La1", "distance_Å": 5.26, "neighbours": 3, "J_meV": 6.9}, {"pair": "La1–La2", "distance_Å": 3.81, "neighbours": 6, "J_meV": 10.8}, {"pair": "La1–La2", "distance_Å": 6.15, "neighbours": 6, "J_meV": -1.9}, {"pair": "La2–La2", "distance_Å": 4.13, "neighbours": 2, "J_meV": 15.6}, {"pair": "La2–La2", "distance_Å": 4.16, "neighbours": 4, "J_meV": 6.7}, {"pair": "La2–La2", "distance_Å": 5.86, "neighbours": 2, "J_meV": 4.4}]}, "ground_state": {"method": "r²SCAN", "program": "dft", "energy_above_hull_meV_per_atom": 36, "magnetic_order": "ferromagnetic"}, "notes_on_the_results": {"notes": ["No d or f shell in it has a moment of over 0.25 μB, so the model takes the atoms with the largest moments for its spins. Such moments needn't act as rigid spins, so its temperatures may be far off.", "In this calculation it is a metal.", "All of one atom's couplings add up to: La1 +92.5, La2 +81.7 meV. The model fades them out between 7 and 14 Å, and each sum is of the faded ones, though the chief couplings are given whole.", "In the model this order is stable against every small turn, so no spiral, canting or other order lies lower.", "Moments this small change their size as they turn, which the model leaves out, so the temperatures may be wrong by a factor of two or more. Couplings that oppose this order cancel 32% of those that favour it. The Monte Carlo's figure is sensitive to errors in that share.", "The magnons are from linear spin-wave theory without anisotropy, and the stiffness D of ħω = Dq² is 303 meV Å². That is an exchange stiffness A of 1.3 pJ/m. But the long waves depend too much on distant couplings for that to be given as a value. The higher magnons would be broadened by the electrons' spin flips."]}, "run_times": {"this_property": ["r²SCAN single point (16 atoms, 36 k-points, spin-polarised, light settings): 51 s on 4 vCPUs (AMD EPYC).", "r²SCAN single point with exchange couplings (16 atoms, 288 k-points, spin-polarised): 1.7 h on 16 vCPUs (AMD EPYC).", "UppASD, classical Heisenberg Monte Carlo temperature scan with the model's ground state and spin waves (10 spins and 1,156 couplings per cell, supercells of some thousands of spins): 28 s on 16 vCPUs (AMD EPYC).", "Together these used 27 vCPU-hours."]}}